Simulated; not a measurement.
{"formula": "YAlO3", "space_group": "Pnma", "property": "electronic permittivity and Born charges", "method": {"name": "HSE06 perturbation theory, with the ions held, on the structure from r²SCAN", "program": "dft", "known_error": "In our tests of HSE06 on 19 crystals without moments, the electronic permittivity was typically 2% from the measured one, and at worst 35% too low."}, "notes": ["The indices and the reflectance, at normal incidence, hold well below the gap and above the vibrations, and the polarisability is by Clausius and Mossotti's relation. A single permittivity is a mean over directions, and the single index and the reflectance follow from the mean electronic permittivity. The principal indices are listed lowest first, and the birefringence is their spread.", "Tensors have x along a and y in the plane of a and b, and a Born tensor is that of the atom at its site's listed position, with a row for each direction of the field. An element's sites are numbered in the structure's order.", "The structure's stability wasn't tested in HSE06.", "The remaining notes are on the crystal's structure and ground state.", "The gap in r²SCAN is typically 20 to 30% too narrow, by our tests."], "structure": {"cell": {"a": 5.326, "b": 7.378, "c": 5.18}, "sites": [["Y", "4c", 0.0528, 0.25, 0.4879], ["Al", "4a", 0, 0, 0], ["O", "4c", 0.4783, 0.25, 0.584], ["O", "8d", 0.2066, 0.5443, 0.7063]], "relaxed_in": "r²SCAN", "starting_structure": "a calculated one from the Materials Project"}, "values": {"electronic_permittivity": 3.71, "refractive_index": 1.93, "principal_refractive_indices": [1.913, 1.928, 1.939], "birefringence": 0.025, "reflectance_below_the_gap": 0.1, "electronic_polarisability_Å3_per_formula_unit": 5.77, "electronic_permittivity_tensor": [[3.72, 0, 0], [0, 3.66, 0], [0, 0, 3.76]], "born_charges_e": [{"site": "Y", "mean": 3.85, "tensor": [[3.85, 0, -0.01], [0, 3.73, 0], [0.17, 0, 3.97]]}, {"site": "Al", "mean": 2.98, "tensor": [[2.99, -0.08, 0.18], [0, 2.98, 0.16], [0.01, -0.05, 2.96]]}, {"site": "O1", "mean": -2.28, "tensor": [[-2.13, 0, -0.19], [0, -2.35, 0], [-0.29, 0, -2.35]]}, {"site": "O2", "mean": -2.27, "tensor": [[-2.35, 0.05, 0.08], [0.07, -2.18, -0.1], [0.05, -0.13, -2.29]]}]}, "measured": ["Measured: electronic permittivity 3.7 (orthorhombic distorted perovskite (Pbnm), single crystal, along c, 300 K, spectroscopic ellipsometry).", "Measured: electronic permittivity 3.677 (orthorhombic distorted perovskite (Pbnm), single crystal, along a, 300 K, spectroscopic ellipsometry).", "Measured: refractive index 1.97 (mean index).", "Measured: refractive index 1.95.", "Measured: refractive index 1.938 (orthorhombic, single crystal, at 589 nm, birefringent).", "Measured: size of the birefringence 0.017 (single crystal, at 589 nm)."], "ground_state": {"method": "r²SCAN", "program": "dft", "energy_above_hull_meV_per_atom": 0, "magnetic_order": "none"}, "run_times": {"this_property": ["HSE06 single point (20 atoms, 18 k-points): 13 s on 16 vCPUs (AMD EPYC).", "HSE06 DFPT permittivity and Born charges with their ground state (20 atoms, 18 k-points): 2.5 min on 16 vCPUs (AMD EPYC).", "Together these used 44 vCPU-minutes."]}}